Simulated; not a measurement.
{"formula": "CaAl2O4", "space_group": "P2_1/c", "property": "point defect", "of": {"defect": "Si on Al's site", "site": ["Al", "4e", 0.2255, 0.0591, 0.3682]}, "method": {"name": "r²SCAN supercell at one k-point, searched from several starting structures in PBEsol, relaxed in VASP, given its energies by single points in our DFT code, corrected for its size, and set against HSE06's band edges", "program": "VASP 6.6.1 for the supercells' structures, with our DFT code for their energies, our DFT code for the band edges and the permittivity, and pydefect 0.10.1 for the correction", "known_error": "Twenty donors' levels were 0.15 eV from measured ones on average, but the seven deeper than 0.1 eV were 0.4 off and the worst 1.4; formation energies were 0.5 eV off for Schottky and Frenkel pairs, nearly all in halides, and a like calculation of neutral oxygen vacancies was 0.8 eV off. All those tests but the oxygen vacancies' had VASP's energies for the supercells, and not our DFT code's. The cells weren't relaxed again in our DFT code, which would usually change the energies only slightly."}, "notes": ["The remaining notes are on the crystal's structure and ground state.", "The measured crystal that matches it was made under high pressure, and may be only metastable at normal pressure.", "A real form can lie above another if it is made at high pressure or temperature. DFT can also misrank two forms, as r²SCAN puts rutile above anatase, and hcp Co above bcc.", "The gap in r²SCAN is typically 20 to 30% too narrow, by our tests."], "caution": "Some of these results are doubtful; see the notes after them.", "values": {"host_band_gap_eV": 6.26, "stable_charges": [1, -1], "further_charges_may_be_stable": true, "transition_levels": [{"charges": "+1/-1", "above_valence_band_eV": 6.16, "below_conduction_band_eV": 0.1}], "formation_energy_with_fermi_level_at_valence_band_top_eV": {"+1": -4.04, "-1": 8.29}, "formation_energy_with_fermi_level_in_mid_gap_eV": -0.91, "growth_for_these_energies": {"favours_the_defect": "most", "chemical_potentials_from_elements_at_0_K_eV": {"Si": 0.0, "Al": -0.77}, "in_equilibrium_with": ["elemental Si", "solid CaAl₄O₇ from the Materials Project", "solid Ca₂SiO₄ from the Materials Project"]}}, "structure": {"cell": {"a": 7.937, "b": 8.604, "c": 10.274, "beta": 94.99}, "sites": [["Ca", "4e", 0.0008, 0.2141, 0.128], ["Ca", "4e", 0.4653, 0.2413, 0.1461], ["Al", "4e", 0.1787, 0.5559, 0.1388], ["Al", "4e", 0.2255, 0.0591, 0.3682], ["Al", "4e", 0.2934, 0.6081, 0.6162], ["Al", "4e", 0.304, 0.0976, 0.8901], ["O", "4e", 0.0212, 0.5156, 0.8301], ["O", "4e", 0.151, 0.7424, 0.0726], ["O", "4e", 0.2147, 0.0654, 0.0393], ["O", "4e", 0.23, 0.2442, 0.2921], ["O", "4e", 0.2712, 0.0777, 0.5376], ["O", "4e", 0.2844, 0.5752, 0.2974], ["O", "4e", 0.3495, 0.5665, 0.7824], ["O", "4e", 0.4886, 0.6578, 0.5612]], "relaxed_in": "r²SCAN", "starting_structure": "a measured one from the Crystallography Open Database"}, "ground_state": {"method": "r²SCAN", "program": "our DFT code", "energy_above_hull_meV_per_atom": 10, "magnetic_order": "none"}, "notes_on_the_results": {"notes": ["Charges from +1 to −1 were calculated, in a supercell of 112 atoms whose images lie 11.7 Å apart. There, at one mean-value k-point, away from Γ, VASP relaxed twelve defect structures with PBEsol, and then, with r²SCAN, the best at each charge that the defect held. A relaxation stops, often at its first step in the second functional, once it is predicted to gain under 4 meV more in the first or 8 meV in the second, and that gain is counted. One that runs out of steps may have up to 50 meV left. The size correction (after Kumagai and Oba) uses a static permittivity of 7.9 to 11.0 by axis. Of three sites it is on the one that is lowest at a charge of +1, by 0.03 and 0.12 eV in PBEsol. Its other charges were started only there, and on another site its levels may differ. Of the four sites that Al has, only three were calculated.", "Aligned by the mean electrostatic potential, HSE06's valence-band top lies 0.82 eV below r²SCAN's, and its conduction-band bottom 0.19 eV above r²SCAN's, whose gap is 5.26 eV with the supercell's settings. Unless it is said below, a deep level stays put while those edges move, so its depth changes by that edge's shift.", "The formation energies and levels are from single points in our DFT code with r²SCAN, at the same k-point, on the structures that VASP relaxed: the perfect cell's and the defect's at charges of +1 and −1. The elements' energies are our DFT code's too, as the chemical potentials are. The structures, the spins and the orbitals that decide which states count are VASP's. So are r²SCAN's own gap and band edges above.", "The level (+1/−1) takes more than one electron at once, but there the charge 0 lies 0.03 eV higher by a hydrogen-like estimate, so near that a negative U isn't shown.", "At a charge of +1, it has 4 O at 1.64 Å, where Al had 4 O at 1.75 to 1.78 Å. At a charge of −1, it has 3 O at 1.68 to 1.72 Å, where Al had 4 O at 1.75 to 1.78 Å (of which 1 O is now 2.88 Å away), and lies 0.3 Å off the site, and one O atom has moved 1.1 Å away from the defect's site.", "O₂ is taken as no richer than at 1000 K and 1 bar, and all else is at 0 K. With the Fermi level less than 4.04 eV above the valence-band top its energy is below zero, so it would form until it had pushed the Fermi level back.", "The level (+1/−1) lies so near the conduction-band bottom that the charge −1 may not be stable. Only the nearest neighbours are listed, so longer bonds may be left out. HSE06 often makes so wide a gap too narrow, by a few tenths of an eV or, in the widest, by over 2 eV, so levels may lie further from one edge or both than is given, and one just inside the true gap may be missed. The edges' error also passes into the formation energies of charged states, and of those with a shallow or localised carrier.", "The remaining notes are on the crystal's structure and ground state.", "The crystal lies 10 meV per atom above another structure of this formula, one from the Materials Project in space group P2_1/m."]}, "run_times": {"this_property": ["Our DFT code, r²SCAN single point (56 atoms, 18 k-points): 10 s on 16 vCPUs (AMD EPYC).", "Our DFT code, r²SCAN single point, 3 runs (112 atoms, 1 k-point): from 27 s to 79 s (both of those: charged cell) on 4 vCPUs (Intel Xeon), summing to 3.0 min.", "Our DFT code, HSE06 single point with band energies (56 atoms, 8 k-points, bands at 2 k-points): 3.9 min on 16 vCPUs (AMD EPYC).", "Our DFT code, r²SCAN single point with band energies (56 atoms, 36 k-points, bands at 4 k-points): 15 s on 16 vCPUs (AMD EPYC).", "Our DFT code, r²SCAN DFPT Γ-point phonons, permittivity and Born charges with their ground state (56 atoms, 18 k-points, further k-points of its own for the field's response): 2.3 min on 16 vCPUs (AMD EPYC).", "pydefect, finite-size charge corrections, 11 runs: 2 to 3 s each on 4 vCPUs, summing to 24 s.", "Its runs, timed or not, include those on the perfect crystal, and any on an element, but not those behind its hull of competing phases."]}}